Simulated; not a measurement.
{"reaction": "Be(OtBu)2 → Be(OH)(OtBu) + Me2C=CH2", "what": "Loss of an alkene from OtBu in bis(tert-butoxo)beryllium, in the gas", "ligands": {"OtBu": "tert-butoxo", "OH": "hydroxo"}, "about": "Each species is calculated as one uncharged molecule in vacuum, in its lowest form found, whatever its form in a real solid, liquid or vapour. Molecules are chosen to fill series, and some have never been made.", "series": ["Loss of an alkene from OtBu in M(OtBu)2, in the gas", "Loss of an alkene from X in BeX2, in the gas"], "method": {"program": "The DFT code, in Gaussian basis sets, with all electrons and scalar relativity (X2C).", "structures": "Shapes, conformers and spins were searched with the learned potential OrbMol-v2. The lowest few of each spin were then relaxed in PBE0-D3(BJ), which also gave the harmonic vibrations. That used x2c-TZVPPall on C and H, and the energies' basis on other atoms.", "energies": "Single points on those structures, each with a search for lower electronic states, in x2c-TZVPPall (quadruple zeta from K on) with added diffuse functions, and with no counterpoise correction. Open shells are unrestricted, and so is a singlet where that lowers it. Each species has the spin that is lowest in ωB97M-V, which is the main method. ωB97M(2) is a double hybrid.", "CCSD(T)": "On restricted Hartree–Fock orbitals, in x2c-TZVPPall, plus MP2's change on going to x2c-QZVPPall with added diffuse functions. Hf to Hg instead have cc-pwCVTZ-PP and cc-pwCVQZ-PP, with core potentials. The valence is correlated, with any shells just under it, and the rest is frozen. It isn't extrapolated to a complete basis.", "thermal_terms": "An ideal gas at 1 bar, of rigid rotors with PBE0-D3(BJ)'s unscaled harmonic vibrations. The entropy of modes under about 100 cm⁻¹ is damped by Grimme's formula. Only one conformer counts, so entropies and free energies of floppy molecules are rough. All the methods share these terms, and the spin–orbit shift.", "charges_and_bond_orders": "Intrinsic charges and spin populations come from the DFT code's own form of intrinsic atomic orbitals, and bond orders are Wiberg–Mayer indices in similar orbitals.", "spin_orbit_coupling": "Only degenerate radicals' first-order lowering is counted, from their PBE0 orbitals, or for a free atom from the DFT code's built-in PBE atom."}, "check_against_measurements": "This kind of step is unchecked, as the check had no such case. On 16 measured enthalpies of reductive elimination (of H2, CH4, SiH4 or a halogen, mostly from groups 13 and 14), ωB97M-V is off by a mean of 11 kJ/mol (3.7%), and passes the marks that were set beforehand.", "check_of_the_search": "Of 139 random reactions that were searched again, with 2.5 times the effort and other random starts, 0 of 263 species and 2 of 32 saddles came out over 4 kJ/mol lower. The largest fall in a barrier was 41 kJ/mol (13%). The reaction enthalpies moved by a mean of 0.1 kJ/mol (0.04%). That leaves out 1 whose repeat hadn't ended.", "products_less_reactants": {"enthalpy_at_298_K_kJ_per_mol": {"ωB97M-V": 59.2, "PBE0-D3(BJ)": 64.2, "r²SCAN-D4": 61.6, "ωB97M(2)": 61.0, "CCSD(T)": 56.8}, "agreement": "The 5 values agree on its sign. They span 7 kJ/mol, or 13% of ωB97M-V's.", "its_parts_kJ_per_mol": {"ωB97M-V electronic energy": 69.3, "spin–orbit shift": 0.0, "PBE0-D3(BJ) zero-point energy": -12.8, "heating to 298 K": 2.7}, "PBE0-D3(BJ)_entropy_at_298_K_J_per_mol_K": 190, "ωB97M-V_Gibbs_energy_at_1_bar_kJ_per_mol": {"298 K": 3, "500 K": -38, "700 K": -79}, "D3(BJ)_dispersion's_part_of_PBE0's_value_kJ_per_mol": 11.6}, "barrier": {"path": "One step, in the reactant's spin, in which a hydrogen moves from the alkyl group's second carbon to the ligand's donor atom, whose bond to that group breaks. No other mechanism was searched, and one may be faster.", "search": "It's the lowest found in 40 tries with the learned potential OrbMol-v2, refined in PBE0-D3(BJ). Only the potential's own saddle, which lies close by, was followed downhill to both sides.", "check_against_measurements": "This kind of step is unchecked, as the check had no such case. A check on 9 measured activation energies (of β-hydride elimination from alkyls of B, Al and Ga, and of the decay of SiH4, Si2H6 and GeH4) missed its marks, as only 5 gave a saddle in PBE0. With ωB97M-V added for such saddles, 9 of the same cases give one, and ωB97M-V is off by a mean of 10 kJ/mol (6.3%), and most on Si2H6, whose saddle lies under its products. Its changes between like molecules are 83% off, and too few are clear for a verdict.", "from_the_separate_reactants_to_the_saddle_without_tunnelling": {"enthalpy_at_298_K_kJ_per_mol": {"ωB97M-V": 255.8, "PBE0-D3(BJ)": 250.1, "r²SCAN-D4": 234.2, "ωB97M(2)": 257.3, "CCSD(T)": 263.8}, "agreement": "The 5 values agree on its sign. They span 30 kJ/mol, or 12% of ωB97M-V's.", "its_parts_kJ_per_mol": {"ωB97M-V electronic energy": 274.5, "spin–orbit shift": 0.0, "PBE0-D3(BJ) zero-point energy": -19.3, "heating to 298 K": 0.6}, "PBE0-D3(BJ)_entropy_at_298_K_J_per_mol_K": 11, "ωB97M-V_Gibbs_energy_at_1_bar_kJ_per_mol": {"298 K": 252, "500 K": 250, "700 K": 247}, "D3(BJ)_dispersion's_part_of_PBE0's_value_kJ_per_mol": 0.8}, "saddle_in_PBE0-D3(BJ)": {"imaginary_wavenumber_cm⁻¹": 1691, "breaking": [{"bond": "C–H", "length_Å": 1.289, "order": 0.48}, {"bond": "O–C", "length_Å": 2.058, "order": 0.33}], "forming": [{"bond": "O–H", "length_Å": 1.357, "order": 0.29}], "moving_hydrogen's_intrinsic_charge_e": 0.34, "centre's_intrinsic_charge_e": 1.63, "atoms_Å": "Be 0.000 0.000 0.000; C -2.652 2.070 1.606; C -1.962 1.741 0.288; C -1.598 3.026 -0.447; C -2.871 0.879 -0.580; O -0.781 1.045 0.584; H -2.897 1.151 2.140; H -1.987 2.663 2.235; H -3.572 2.634 1.441; H -0.918 3.623 0.162; H -2.485 3.623 -0.668; H -1.098 2.791 -1.390; H -3.804 1.396 -0.819; H -3.117 -0.050 -0.062; H -2.373 0.629 -1.521; C 2.767 -2.535 -0.765; C 2.719 -1.265 -1.387; C 2.312 -1.153 -2.811; C 3.436 -0.114 -0.780; O 0.858 -0.992 -0.550; H 3.431 -2.654 0.084; H 2.627 -3.408 -1.392; H 1.620 -2.101 -0.369; H 1.579 -1.916 -3.067; H 3.207 -1.319 -3.424; H 1.912 -0.169 -3.046; H 3.000 0.840 -1.068; H 4.470 -0.144 -1.144; H 3.461 -0.195 0.305"}}, "rates": {"method": "Transition-state theory for this one path, with no tunnelling or recrossing. It's capped where the step or its reverse would outrun the collisions of hard spheres 5 Å across. It's the forward rate alone, in the high-pressure limit, so a small molecule at a reactor's pressure can be far slower, and a surface far faster. The rates aren't checked against measurements, and an error of 10 kJ/mol changes one 8-fold at 300 °C. The methods share their entropies, whose error can be tenfold too, and isn't in the spread.", "200 °C": {"log10_of_the_rate_per_s": {"ωB97M-V": -14.6, "PBE0-D3(BJ)": -14.0, "r²SCAN-D4": -12.3, "ωB97M(2)": -14.8, "CCSD(T)": -15.5}, "spread_across_methods_in_powers_of_ten": 3.3, "in_ωB97M-V": {"set_by": "the saddle", "ΔH_kJ_per_mol": 256, "log10_of_the_prefactor_of_exp(−ΔH/RT)_per_s": 13.6}}, "300 °C": {"log10_of_the_rate_per_s": {"ωB97M-V": -9.6, "PBE0-D3(BJ)": -9.1, "r²SCAN-D4": -7.7, "ωB97M(2)": -9.8, "CCSD(T)": -10.4}, "spread_across_methods_in_powers_of_ten": 2.7, "in_ωB97M-V": {"set_by": "the saddle", "ΔH_kJ_per_mol": 256, "log10_of_the_prefactor_of_exp(−ΔH/RT)_per_s": 13.7}}, "400 °C": {"log10_of_the_rate_per_s": {"ωB97M-V": -6.1, "PBE0-D3(BJ)": -5.6, "r²SCAN-D4": -4.4, "ωB97M(2)": -6.2, "CCSD(T)": -6.7}, "spread_across_methods_in_powers_of_ten": 2.3, "in_ωB97M-V": {"set_by": "the saddle", "ΔH_kJ_per_mol": 256, "log10_of_the_prefactor_of_exp(−ΔH/RT)_per_s": 13.8}}}, "species": [{"species": "Be(OtBu)2", "name": "bis(tert-butoxo)beryllium", "formula": "C8H18BeO2", "spin": "singlet", "starts_relaxed": {"by the learned potential": 32, "by DFT, until clearly higher": 3}, "in_PBE0-D3(BJ)": {"bonds_to_the_centre": [{"ligand": "OtBu", "count": 2, "distances_Å": {"Be–O": 1.416}, "bond_order": 0.44, "relaxed_force_constant_N_per_m": 404, "ligand's_intrinsic_charge_e": -0.83}], "angles_degrees": {"O–Be–O": [177]}, "centre's_charge_e": {"intrinsic": 1.65, "Bader": 1.72}, "dipole_moment_D": 1.3, "highest_filled_level_eV": -7.62, "orbital_gap_eV": 7.27, "zero_point_energy_kJ_per_mol": 666.1, "entropy_at_298_K_J_per_mol_K": 503, "strongest_harmonic_infrared_bands_[cm⁻¹,km/mol]": [[1233, 186], [1267, 119], [1388, 100], [1552, 1093], [3135, 190]], "atoms_Å": "Be 0.000 0.000 0.000; C -2.759 1.904 -0.735; C -1.345 2.265 -0.302; C -1.376 3.397 0.714; C -0.506 2.662 -1.511; O -0.768 1.146 0.322; H -2.738 1.085 -1.458; H -3.344 1.584 0.128; H -3.260 2.757 -1.197; H -1.951 3.095 1.591; H -1.831 4.294 0.290; H -0.362 3.641 1.037; H -0.920 3.539 -2.011; H -0.474 1.844 -2.237; H 0.515 2.893 -1.202; C 2.765 -0.426 -1.262; C 2.017 -1.597 -0.636; C 2.746 -2.085 0.609; C 1.873 -2.730 -1.641; O 0.725 -1.188 -0.262; H 3.771 -0.716 -1.572; H 2.857 0.394 -0.545; H 2.230 -0.062 -2.142; H 2.841 -1.275 1.335; H 3.746 -2.448 0.364; H 2.185 -2.897 1.074; H 1.308 -3.551 -1.198; H 2.849 -3.106 -1.953; H 1.335 -2.383 -2.526"}}, {"species": "Be(OH)(OtBu)", "name": "(tert-butoxo)(hydroxo)beryllium", "formula": "C4H10BeO2", "spin": "singlet", "starts_relaxed": {"by the learned potential": 32, "by DFT, until clearly higher": 2}, "in_PBE0-D3(BJ)": {"bonds_to_the_centre": [{"ligand": "OH", "count": 1, "distances_Å": {"Be–O": 1.43}, "bond_order": 0.45, "relaxed_force_constant_N_per_m": 437, "ligand's_intrinsic_charge_e": -0.83}, {"ligand": "OtBu", "count": 1, "distances_Å": {"Be–O": 1.405}, "bond_order": 0.44, "relaxed_force_constant_N_per_m": 397, "ligand's_intrinsic_charge_e": -0.83}], "angles_degrees": {"O–Be–O": [176]}, "centre's_charge_e": {"intrinsic": 1.66, "Bader": 1.73}, "dipole_moment_D": 1.34, "highest_filled_level_eV": -7.94, "orbital_gap_eV": 7.48, "zero_point_energy_kJ_per_mol": 370.0, "entropy_at_298_K_J_per_mol_K": 403, "strongest_harmonic_infrared_bands_[cm⁻¹,km/mol]": [[107, 110], [568, 207], [1250, 88], [1565, 782], [4030, 115]], "atoms_Å": "Be 0.000 0.000 0.000; O -1.043 0.974 -0.090; H -1.289 1.506 -0.838; C 2.701 -0.382 1.648; C 2.207 -1.413 0.640; C 2.020 -2.765 1.314; C 3.188 -1.532 -0.518; O 0.965 -1.013 0.125; H 1.985 -0.280 2.467; H 3.664 -0.674 2.071; H 2.821 0.592 1.168; H 1.302 -2.682 2.132; H 2.964 -3.137 1.717; H 1.638 -3.490 0.595; H 4.165 -1.873 -0.171; H 2.813 -2.245 -1.254; H 3.315 -0.565 -1.008"}}, {"species": "Me2C=CH2", "name": "isobutene", "formula": "C4H8", "smiles": "C=C(C)C", "spin": "singlet"}], "run_times": ["search over shapes, conformers and spins, with the learned potential OrbMol-v2, 3 runs (12 to 29 atoms): 18 to 133 s each on 4 vCPUs (AMD EPYC, Intel Xeon).", "PBE0-D3(BJ) relaxations and vibrations, in the DFT code (29 atoms): 204 s on 16 vCPUs (AMD EPYC).", "single points in four functionals, with PBE0's charges and bond orders, in the DFT code, 2 runs (29 atoms): 94 to 139 s each on 16 vCPUs (AMD EPYC, Intel Xeon).", "PBE0-D3(BJ) relaxations and vibrations, in the DFT code (17 atoms): 109 s on 8 vCPUs (AMD EPYC).", "single points in four functionals, with PBE0's charges and bond orders, in the DFT code (17 atoms): 62 s on 8 vCPUs (AMD EPYC).", "PBE0-D3(BJ) relaxations and vibrations, in the DFT code (12 atoms): 16 s on 4 vCPUs (AMD EPYC).", "single points in four functionals, with PBE0's charges and bond orders, in the DFT code (12 atoms): 53 s on 4 vCPUs (AMD EPYC).", "CCSD(T) in a triple-zeta basis, and MP2 in a quadruple-zeta one, in the DFT code, 2 runs (29 atoms): 34 to 35 s each on one H200.", "CCSD(T) in a triple-zeta basis, and MP2 in a quadruple-zeta one, in the DFT code (17 atoms): 126 s on 16 vCPUs (Intel Xeon).", "CCSD(T) in a triple-zeta basis, and MP2 in a quadruple-zeta one, in the DFT code (12 atoms): 16 s on 8 vCPUs (AMD EPYC).", "search for the saddle point, with the learned potential OrbMol-v2 (29 atoms): 562 s on 4 vCPUs (AMD EPYC).", "PBE0-D3(BJ) saddle search and vibrations, in the DFT code (29 atoms): 99 s on 16 vCPUs (AMD EPYC)."]}